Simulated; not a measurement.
{"formula": "BaPdSn2Ge", "space_group": "I4mm", "property": "electric field gradients and quadrupole couplings", "method": {"name": "r²SCAN", "program": "our DFT code", "known_error": "In our tests on 74 crystals, 83 quadrupole couplings of various elements lay typically 10% from the measured ones, and within 25% four times in five, though small ones can be far off."}, "notes": ["The gradients are for atoms at rest. Vzz is the tensor's principal value of largest size. A coupling is the size of eQVzz/h, for the isotope's tabulated quadrupole moment Q (Stone, IAEA, INDC(NDS)-0833, 2021).", "Spin–orbit coupling is left out, which can move the gradients at and beside Sn. In our tests it moved some heavy elements' by next to nothing, and Bi's in Bi₂Se₃ by over half.", "The gradient at Pd is what is left of large parts that cancel. In our repeats of gradients over 0.3 × 10²¹ V/m² that passed our other checks, our DFT code's and VASP's sizes differed by over a quarter at 3 of 36 sites of Pd and 12 of 55 of Pt."], "caution": "Some of these results are doubtful; see the notes after them.", "structure": {"cell": {"a": 4.791, "c": 11.015}, "sites": [["Ba", "2a", 0, 0, 0], ["Pd", "2a", 0, 0, 0.3596], ["Sn", "4b", 0, 0.5, 0.2452], ["Ge", "2a", 0, 0, 0.5878]], "relaxed_in": "r²SCAN", "starting_structure": "a calculated one from the Open Quantum Materials Database"}, "values": {"sites": {"Ba": {"Vzz_1e21_V_per_m2": 3.15, "asymmetry": 0.0, "Vzz_axis": "along c", "isotope": "137Ba", "quadrupole_coupling_size_MHz": 18.0, "highest_NQR_line_MHz": 8.98}, "Pd": {"Vzz_1e21_V_per_m2": -2.64, "asymmetry": 0.0, "isotope": "105Pd", "quadrupole_coupling_size_MHz": 42.2, "highest_NQR_line_MHz": 12.7}, "Sn": {"Vzz_1e21_V_per_m2": 17.4, "asymmetry": 0.43}, "Ge": {"Vzz_1e21_V_per_m2": -6.13, "asymmetry": 0.0, "isotope": "73Ge", "quadrupole_coupling_size_MHz": 29.1, "highest_NQR_line_MHz": 4.84}}}, "ground_state": {"method": "r²SCAN", "program": "our DFT code", "energy_above_hull_meV_per_atom": 2, "magnetic_order": "none"}, "notes_on_the_results": {"notes": ["At Pd, Sn and Ge, a coarser mesh of k-points may change the gradient by up to a quarter, or by 0.04 × 10²¹ V/m² where it is small."]}, "run_times": {"this_property": ["Our DFT code, r²SCAN single point with electric field gradients, 2 runs (5 atoms): 28 s (1,600 k-points) and 50 s (3,200 k-points) on 4 vCPUs (AMD EPYC)."]}}